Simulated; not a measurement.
{"guest": "Pd", "face": "Ta(110)", "about": "Pd in place of Ta, from the face inwards. That bears on whether it gathers at the face of a growing film of Ta, or is buried in it.", "method": "Plane-wave PAW DFT in VASP 6.6.1, with its usual datasets at 450 eV. rev-vdW-DF2 made the structures, from the proposals of the learned potential PET-MAD. RPBE, BEEF-vdW and r²SCAN+rVV10 are single points on those, with all lengths scaled to each one's own lattice. The face is an ideal one, in a small cell with no other defect, and energies are electronic unless they say otherwise. The slab is Ta48, 11.6 Å thick with its lowest 16 atoms held, in a cell of 0.62 nm² by 25.2 Å. Its k-mesh is 3×3 for structures and 4×4 shifted for energies, which are extrapolated from a Gaussian smearing of 0.2 eV, and have a dipole correction. The slab's runs have no spin, and each state was tested for a magnet from one start in rev-vdW-DF2. Against rev-vdW-DF2's, lengths are +1.2% in RPBE, +0.7% in BEEF-vdW, +0.1% in r²SCAN+rVV10. The guest is counted from solid Pd, and the atom that it replaces from solid Ta.", "search": "One Ta atom was replaced in each of 3 of its planes. At each site, PET-MAD relaxed 32 starts up to 1.5 Å off the site, and DFT the lowest one or two that stayed within 2.4 Å of it and left the other atoms on theirs. Any structure in which whole planes of the film had slid was set aside, even if lower, since these values are for the unfaulted film. The guest may be lower between the atoms, on top of the face, or where a neighbour has filled the site, none of which is sought here, and nor is any barrier.", "known_errors": ["Our check against measurements, mostly quoted ones, had only lone atoms in pure metals, with no halogen and only two on a lattice site. It added the interstitials' zero-point energies. For the deepest H's energy against the enthalpy of solution in the bulk, in 14 cases (H), rev-vdW-DF2 was off by a mean 0.11 eV (24% of their mean size), and by 21% in the changes between them, which met our mark. The first figure is 42% in RPBE, 52% in BEEF-vdW and 23% in r²SCAN+rVV10. For the face's state against the deepest, beside the enthalpy of segregation, in 15 cases (C, S, Si and H), rev-vdW-DF2 was off by a mean 0.29 eV (23% of their mean size), and by 56% in the changes between them, which missed our mark. The first figure is 25% in RPBE, 25% in BEEF-vdW and 30% in r²SCAN+rVV10. Those on a lattice site were off by 0.70 eV (50%) and 0.75 eV (79%), against measurements that we had marked beforehand as weak.", "In random samples, the differences between a case's states and tops moved by a mean 0.01 eV (1% of their mean size) and at most 0.10 eV, in 174 cases, with two more k-points each way in rev-vdW-DF2. Lone atoms' formation energies then moved by a mean 0.01 eV (1% of their mean size) and at most 0.14 eV, in 171 cases. The Bader charges' grid wasn't tested.", "Our DFT code, a second code with its own datasets, differed on the energies between states and tops by a mean 0.02 eV (1% of their mean size) and at most 0.14 eV, in 122 cases, and in r²SCAN+rVV10 by a mean 0.02 eV (1% of their mean size) and at most 0.15 eV, in 122 cases. It didn't repeat the formation energies.", "On lattice sites, a larger slab moved those differences in rev-vdW-DF2 by a mean 0.11 eV (13% of their mean size) and at most 0.53 eV, in 18 cases, and the formation energies by a mean 0.09 eV (5% of their mean size) and at most 0.59 eV, in 20 cases.", "Between the atoms, a larger slab moved those differences in rev-vdW-DF2 by a mean 0.08 eV (4% of their mean size) and at most 0.37 eV, in 9 cases, and the formation energies by a mean 0.05 eV (4% of their mean size) and at most 0.20 eV, in 9 cases.", "With three times the starts, on the same potential, 1 of 119 states and 1 of 15 tops were new or over 0.05 eV lower."], "sites": [{"site_under_the_outermost_atoms_Å": 0.0, "the_guest_lies": "in the site", "formation_energy_eV": {"rev-vdW-DF2": -1.14, "RPBE": -1.16, "BEEF-vdW": -1.12, "r²SCAN+rVV10": -1.13, "range": "0.04 eV, 4% of their mean size", "signs": "agree"}, "energy_over_that_at_4.6_Å_eV": {"rev-vdW-DF2": -0.32, "RPBE": -0.44, "BEEF-vdW": -0.5, "r²SCAN+rVV10": -0.35, "range": "0.18 eV, 45% of their mean size", "signs": "agree"}, "in_rev-vdW-DF2": {"move_off_the_site_Å": 0.11, "height_over_the_clean_face's_outermost_atoms_Å": -0.11, "nearest_neighbours_Å": {"Ta": [2.71, 2.71, 2.89, 2.89, 2.89, 2.89, 3.19, 3.19]}, "bader_charge_e": -1.05, "largest_move_of_a_film_atom_Å": 0.04, "it_and_its_neighbours_Å": "Pd 0.00 0.00 -0.11; Ta 1.36 -0.96 -2.24; Ta -1.36 0.96 -2.24; Ta 2.72 0.97 -0.02; Ta 0.01 2.89 -0.02; Ta -0.01 -2.89 -0.02; Ta -2.72 -0.97 -0.02; Ta 1.37 1.94 -2.24; Ta -1.37 -1.94 -2.24"}}, {"site_under_the_outermost_atoms_Å": 2.2, "the_guest_lies": "in the site", "formation_energy_eV": {"rev-vdW-DF2": -0.27, "RPBE": -0.2, "BEEF-vdW": -0.1, "r²SCAN+rVV10": -0.22, "range": "0.17 eV, 86% of their mean size", "signs": "agree"}, "energy_over_that_at_4.6_Å_eV": {"rev-vdW-DF2": 0.55, "RPBE": 0.52, "BEEF-vdW": 0.53, "r²SCAN+rVV10": 0.56, "range": "0.04 eV, 7% of their mean size", "signs": "agree"}, "in_rev-vdW-DF2": {"move_off_the_site_Å": 0.08, "height_over_the_clean_face's_outermost_atoms_Å": -2.32, "nearest_neighbours_Å": {"Ta": [2.81, 2.81, 2.83, 2.83, 2.86, 2.86, 2.86, 2.86, 3.26, 3.26, 3.31, 3.31, 3.31, 3.31]}, "bader_charge_e": -1.12, "largest_move_of_a_film_atom_Å": 0.04, "it_and_its_neighbours_Å": "Pd 0.00 0.00 -2.32; Ta 1.34 -0.95 -0.04; Ta -1.34 0.95 -0.04; Ta 1.36 -0.96 -4.61; Ta -1.36 0.96 -4.61; Ta 2.69 0.95 -2.25; Ta 0.00 2.85 -2.25; Ta 0.00 -2.85 -2.25; Ta -2.69 -0.95 -2.25; Ta 1.35 1.91 -4.60; Ta -1.35 -1.91 -4.60; Ta 1.36 1.92 0.00; Ta -1.36 -1.92 0.00; Ta 2.70 -1.91 -2.27; Ta -2.70 1.91 -2.27"}}, {"site_under_the_outermost_atoms_Å": 4.6, "the_guest_lies": "in the site", "formation_energy_eV": {"rev-vdW-DF2": -0.81, "RPBE": -0.72, "BEEF-vdW": -0.63, "r²SCAN+rVV10": -0.78, "range": "0.18 eV, 24% of their mean size", "signs": "agree"}, "in_rev-vdW-DF2": {"move_off_the_site_Å": 0.02, "height_over_the_clean_face's_outermost_atoms_Å": -4.6, "nearest_neighbours_Å": {"Ta": [2.86, 2.86, 2.87, 2.87, 2.87, 2.87, 2.87, 2.87, 3.29, 3.3, 3.31, 3.32, 3.32, 3.32]}, "bader_charge_e": -1.19, "largest_move_of_a_film_atom_Å": 0.05, "it_and_its_neighbours_Å": "Pd 0.00 0.00 -4.60; Ta -1.35 0.95 -2.26; Ta 1.35 -0.96 -2.26; Ta 1.35 -0.95 -6.94; Ta -1.35 0.96 -6.94; Ta 2.71 0.95 -4.60; Ta 0.01 -2.87 -4.60; Ta -0.01 2.87 -4.60; Ta -2.71 -0.95 -4.60; Ta 1.35 1.91 -2.28; Ta -1.35 -1.91 -2.28; Ta -1.35 -1.91 -6.94; Ta 2.71 -1.91 -4.60; Ta -2.71 1.91 -4.60; Ta 1.35 1.92 -6.94"}}], "run_times": ["rev-vdW-DF2 single points on a crystal at several volumes in VASP, 2 runs (1 atoms): 374 to 398 s each on 16 vCPUs (AMD EPYC).", "RPBE single points on a crystal at several volumes in VASP, 2 runs (1 atoms): 25 s each on 16 vCPUs (AMD EPYC).", "BEEF-vdW single points on a crystal at several volumes in VASP, 2 runs (1 atoms): 225 to 386 s each on 16 vCPUs (AMD EPYC, Intel Xeon).", "r²SCAN+rVV10 single points on a crystal at several volumes in VASP, 2 runs (1 atoms): 84 to 97 s each on 16 vCPUs (AMD EPYC).", "a search with the learned potential PET-MAD, 4 runs (48 atoms): 24 to 41 s each on 16 vCPUs (AMD EPYC, Intel Xeon).", "rev-vdW-DF2 relaxation of a slab in VASP, with the learned potential PET-MAD choosing the steps, 5 runs (48 atoms): 746 to 1,248 s each on 16 vCPUs (AMD EPYC, Intel Xeon).", "rev-vdW-DF2 single point on a slab in VASP, with Bader's charges by critic2, 4 runs (48 atoms): 451 to 617 s each on 16 vCPUs (AMD EPYC).", "RPBE, BEEF-vdW and r²SCAN+rVV10 single points on a slab in VASP, 4 runs (48 atoms): 1,949 to 2,202 s each on 16 vCPUs (AMD EPYC).", "rev-vdW-DF2 test for spin in VASP, 4 runs (48 atoms): 1,219 to 1,808 s each on 16 vCPUs (AMD EPYC, Intel Xeon)."]}